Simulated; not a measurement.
{"formula": "SrCuTaS4", "space_group": "P2_1/m", "property": "vacancy", "of": {"defect": "Ta vacancy", "charge": 0}, "method": {"name": "r²SCAN+rVV10 supercell, relaxed in a fixed cell", "program": "dft", "known_error": "In 25 pure metals the vacancy's energy was 0.3 eV from the measured one on average and up to 1.1 eV off, and five vacancies other than O's in compounds with a gap were 0.2 to 1.1 eV too low; no alloy or metallic compound was checked, and of magnetic compounds only two oxides, whose O vacancies were 0.3 and 0.9 eV too high."}, "notes": ["Only the neutral defect was calculated, though in a crystal with a gap a charged one may cost less.", "The values leave out spin–orbit coupling.", "The remaining notes are on the crystal's structure and ground state.", "r²SCAN+rVV10 puts Cu's and Ag's filled d levels too high, so such a compound's gap is typically 0.6 to 1.1 eV too narrow, and can close."], "values": {"formation_energy_with_its_atom_put_in_its_element_eV": null, "element_as": null, "change_of_net_moment_muB": null}, "structure": {"cell": {"a": 5.682, "b": 7.841, "c": 7.777, "beta": 100.26}, "sites": [["Sr", "2e", 0.1874, 0.25, 0.1058], ["Cu", "2e", 0.3026, 0.25, 0.6957], ["Ta", "2e", 0.7929, 0.25, 0.6958], ["S", "2e", 0.495, 0.25, 0.4595], ["S", "2e", 0.6158, 0.25, 0.937], ["S", "4f", 0.0515, 0.024, 0.7311]], "relaxed_in": "r²SCAN+rVV10", "starting_structure": "a calculated one from the Alexandria database"}, "ground_state": {"method": "r²SCAN+rVV10", "program": "dft", "energy_above_hull_meV_per_atom": 105, "magnetic_order": "none"}, "notes_on_the_results": {"notes": ["Its energy isn't settled. Of the 62 atoms over 5.1 Å away, it moves 8 by more than the 0.5 Å that is allowed. The largest such move is Sr's 0.83 Å, so the supercell may be too small for it, or the crystal unstable. The crystal itself has a lower form, into which the defect lets it relax. With the atom put back, the supercell of 84 atoms relaxes to 6 meV per atom under the crystal, or 0.47 eV in all. There S has moved furthest, by 0.58 Å, and to within 0.1 Å the space group is P2_1. In a supercell of 84 atoms that repeats every 13.0 Å, the calculation gave 5.15 eV for the vacancy, against bcc Ta (space group Im-3m). The vacancy is set against the supercell relaxed without it, which lies 0.47 eV under the undistorted crystal. The cell's net moment changed by 1.00 μB. A lone vacancy's energy in this crystal may be very different, so nothing here counts as a value. A learned potential (PET-OMat) finds the crystal itself ready to distort, as DFT does, so DFT started from the undistorted crystal. There was no general search for other minima, and one may be lower. Nine further starting structures for DFT had a new bond or two between the vacancy's anions, or one anion moved into the empty site. One of the second kind gave the lowest form. Its lead over the other forms may include the crystal's own gain."]}, "run_times": {"this_property": ["The learned potential PET-OMat, relaxations of a supercell with a vacancy (83 atoms, 1 defect position): 2.1 min on 16 vCPUs (AMD EPYC).", "r²SCAN+rVV10 relaxation in a fixed cell, 21 runs (4 k-points): from 51 s (84 atoms, 7 steps) to 6.2 min (83 atoms, 18 steps) on 16 vCPUs, summing to 64 min.", "r²SCAN+rVV10 single point, 23 runs: from 34 s to 2.9 min (both of those: 83 atoms, 4 k-points, spin-polarised) on 16 vCPUs, summing to 32 min.", "r²SCAN+rVV10 single point, 2 runs (14 atoms): 10 s (48 k-points) and 13 s (24 k-points) on 4 vCPUs.", "Together these used 26 vCPU-hours.", "Its runs, timed or not, include those on the perfect crystal, but not any shared ones behind its element's energy."]}}